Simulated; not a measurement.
{"formula": "Ta8CN7", "space_group": "Fm-3m", "property": "surface energy and work function", "of": {"face": "(3 1 1)", "terminations": ["half a plane of Ta, with 4 N at 0.64 Å, 4 Ta at 1.29 Å and CN3 at 1.96 Å beneath it as cut", "half a plane of Ta, with CN3 at 0.64 Å, 4 Ta at 1.31 Å and 4 N at 1.98 Å beneath it as cut"]}, "method": {"name": "r²SCAN on a slab", "program": "dft", "known_error": "In our r²SCAN tests, work functions were 0.2 eV too low on average and up to 0.7 (37 faces of 16 crystals), and five elements' mean surface energies within 21% of measurement; compounds' are untested."}, "notes": ["The surface stress is rough: in our test on one face of a metal, it went from 0.8 to 1.9 N/m with the mesh and the thickness.", "The cut leaves half of one plane on each side, and a face that ends in a whole plane can have very different values.", "The cut breaks 43.4 Ta–Ta (3.03 to 3.21 Å), 29.5 Ta–N (2.20 to 2.27 Å) and 1.6 Ta–C (2.14 Å) bonds per nm², for the two new faces together.", "The slab's two sides differ, so its energy and stress are their means, and any pair of numbers is in the order of the terminations.", "The slab is bare and stoichiometric. A learned potential (PET-OMat) chose its cut and starting positions, from which r²SCAN relaxed it, with its middle held. A reconstruction may have been missed, and no other thickness was tried.", "The values leave out spin–orbit coupling."], "caution": "Some of these results are doubtful; see the notes after them.", "values": {"mean_surface_energy_J_per_m2": null, "work_function_eV": [3.86, 4.01], "mean_tensile_surface_stress_averaged_over_directions_N_per_m": 2.5, "outer_atoms_move_out_from_slab_middle_A": [{"Ta": {"least": -0.38, "greatest": -0.26}}, {"Ta": -0.32}]}, "structure": {"cell": {"a": 8.817}, "sites": [["Ta", "8c", 0.25, 0.25, 0.25], ["Ta", "24e", 0.2426, 0, 0], ["C", "4a", 0, 0, 0], ["N", "4b", 0.5, 0.5, 0.5], ["N", "24d", 0, 0.25, 0.25]], "relaxed_in": "r²SCAN", "starting_structure": "an ordered model of a disordered alloy, made by putting other elements into a structure from the Materials Project or the Crystallography Open Database and relaxing it with the learned potential PET-OMat", "slab": {"atoms": 64, "thickness_A": 10.6, "surface_cell": {"a": 6.23, "b": 10.8, "gamma": 106.8}}}, "ground_state": {"method": "r²SCAN", "program": "dft", "energy_above_hull_meV_per_atom": 325, "magnetic_order": "none"}, "notes_on_the_results": {"notes": ["Relaxed in a learned potential, the crystal would itself distort in this face's cell. That may have lowered the surface energy by up to 0.21 J/m², so it isn't given as a value. The slab's free planes may have distorted too, so its other values are less sure.", "Another cut of this face, which the learned potential puts about as low or lower, wasn't calculated to the end or failed a check."]}, "run_times": {"this_property": ["The learned potential PET-OMat, first guess at the structure, which DFT may not use (16 atoms): 13 s on 4 vCPUs (AMD EPYC).", "The learned potential PET-OMat, screening and relaxations of candidate slabs, 3 runs (at most 112 atoms): from 60 s (1 face) to 3.6 min (8 faces) on 16 vCPUs (AMD EPYC), summing to 6.0 min.", "r²SCAN relaxation in a fixed cell, 5 runs (cell with vacuum): from 38 s (48 atoms, 36 k-points, 8 steps) to 4.0 min (64 atoms, 24 k-points, 11 steps) on 16 vCPUs (AMD EPYC), summing to 8.7 min.", "r²SCAN single point, 7 runs: from 25 s (48 atoms, 81 k-points, cell with vacuum) to 2.9 min (64 atoms, 54 k-points, cell with vacuum) on 16 vCPUs (AMD EPYC), summing to 7.8 min.", "r²SCAN single point, 2 runs (16 atoms): 57 s (1,053 k-points) and 75 s (1,215 k-points) on 4 vCPUs (AMD EPYC).", "Together these used 6.2 vCPU-hours.", "These runs were for 5 cuts of its faces together."]}}